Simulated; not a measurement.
{"series": "Responses to fields and strains: ZrO2 with 4 La on cation sites and 2 anion vacancies, in a cell of 32 formula units, stress-free", "what_changes": "the dopants' arrangement", "about": "These values are gathered from the members' own records, and the series may have further members that aren't given here. A pair of members is compared in the methods that have both. The methods disagree on it if two put it in opposite orders, each by more than any stated margin, and it's otherwise too close to tell if one is within that margin. Signs are counted likewise. A percentage is null where the mean size is within the margin. Agreement between methods doesn't show that they're right.", "quantities": [{"quantity": "the polar phase's mean static permittivity", "methods_and_checks": ["DFT, for one domain at 0 K, from structures that the learned potential PET-MAD proposed. Each functional has its own relaxations. Against measurements, the static permittivity of stress-free cells in r²SCAN+rVV10 had errors of −31 to +145% (8 values) in HfO2 and its alloys and −11 to +27% (6 values) in ZrO2 and its alloys."], "members": [{"member": "in quasi-random arrangement 1", "note": "In every method the polar cell lies 39 to 44% of the way from the pure phase to the tetragonal phase, so its piezoelectric constants can be far from an undistorted one's.", "r²SCAN+rVV10": 29.6, "r²SCAN": 30.6, "PBEsol": 31.5, "LDA": 35.7, "HSE06": 29.7}, {"member": "in quasi-random arrangement 2", "note": "In every method the polar cell lies 26 to 27% of the way from the pure phase to the antipolar phase, so its piezoelectric constants can be far from an undistorted one's.", "r²SCAN+rVV10": 30.2, "r²SCAN": 31.0, "PBEsol": 33.3, "HSE06": 30.2}, {"member": "in quasi-random arrangement 3", "r²SCAN+rVV10": 27.1, "r²SCAN": 27.6, "PBEsol": 28.5, "LDA": 27.9, "HSE06": 26.8}, {"member": "clustered on neighbouring sites", "note": "In every method the polar cell lies 32 to 37% of the way from the pure phase to the tetragonal phase, so its piezoelectric constants can be far from an undistorted one's. In HSE06 the polar cell would deform if it were wholly free, so its permittivity is only that of a held cell.", "r²SCAN+rVV10": 37.2, "r²SCAN": 37.6, "PBEsol": 37.2}, {"member": "filling adjacent cation planes in turn, normal to the polar phase's a axis", "note": "In HSE06 the polar cell lies 28% of the way from the pure phase to the tetragonal phase, so its piezoelectric constants can be far from an undistorted one's. Of two searches for the stress-free polar phase, before any neutral vacancy was added, the less distorted cell was kept, which lay 23% of the way to another phase or variant. The other, at 27%, was 6 meV per formula unit lower in r²SCAN+rVV10. In HSE06 the polar cell would deform if it were wholly free, so its permittivity is only that of a held cell.", "r²SCAN+rVV10": 30.9, "r²SCAN": 31.8}, {"member": "filling adjacent cation planes in turn, normal to the polar phase's b axis", "note": "Its own record lists a doubt. The polar phase's ions don't respond linearly to fields of ±1 MV/cm in r²SCAN+rVV10, so its linear values may hold only for much smaller ones. The polar phase's ions don't respond linearly to strains of ±0.5% in r²SCAN+rVV10, so its linear values may hold only for much smaller ones.", "r²SCAN+rVV10": 31.9, "PBEsol": 31.1, "LDA": 31.4}, {"member": "filling adjacent cation planes in turn, normal to the polar phase's c axis", "note": "No value in r²SCAN+rVV10. It distorted past our own limits for counting it as that phase, or changed its variant."}]}, {"quantity": "the polar phase's e33, in C/m²", "methods_and_checks": ["DFT, for one domain at 0 K, from structures that the learned potential PET-MAD proposed. Each functional has its own relaxations. Signs are for an axis along the polarisation, as counted from the fluorite structure. This quantity wasn't checked against measurements in HfO2 or ZrO2."], "members": [{"member": "in quasi-random arrangement 1", "note": "In every method the polar cell lies 39 to 44% of the way from the pure phase to the tetragonal phase, so its piezoelectric constants can be far from an undistorted one's.", "PBEsol": -0.3, "LDA": -0.19, "HSE06": -0.51}, {"member": "in quasi-random arrangement 2", "note": "In every method the polar cell lies 26 to 27% of the way from the pure phase to the antipolar phase, so its piezoelectric constants can be far from an undistorted one's.", "r²SCAN": -0.75, "PBEsol": -0.68, "HSE06": -0.54}, {"member": "in quasi-random arrangement 3", "r²SCAN": -1.34, "PBEsol": -1.29, "LDA": -0.99, "HSE06": -1.31}, {"member": "clustered on neighbouring sites", "note": "In every method the polar cell lies 32 to 37% of the way from the pure phase to the tetragonal phase, so its piezoelectric constants can be far from an undistorted one's. In HSE06 the polar cell would deform if it were wholly free.", "r²SCAN": 1.32, "PBEsol": 1.03}, {"member": "filling adjacent cation planes in turn, normal to the polar phase's a axis", "note": "In HSE06 the polar cell lies 28% of the way from the pure phase to the tetragonal phase, so its piezoelectric constants can be far from an undistorted one's. Of two searches for the stress-free polar phase, before any neutral vacancy was added, the less distorted cell was kept, which lay 23% of the way to another phase or variant. The other, at 27%, was 6 meV per formula unit lower in r²SCAN+rVV10. In HSE06 the polar cell would deform if it were wholly free.", "r²SCAN": -0.97, "PBEsol": -0.91}, {"member": "filling adjacent cation planes in turn, normal to the polar phase's b axis", "note": "Its own record lists a doubt. The polar phase's ions don't respond linearly to fields of ±1 MV/cm in r²SCAN+rVV10, so its linear values may hold only for much smaller ones. The polar phase's ions don't respond linearly to strains of ±0.5% in r²SCAN+rVV10, so its linear values may hold only for much smaller ones.", "PBEsol": -1.1, "LDA": -0.49}, {"member": "filling adjacent cation planes in turn, normal to the polar phase's c axis", "note": "No value in r²SCAN+rVV10. It distorted past our own limits for counting it as that phase, or changed its variant."}]}, {"quantity": "the polar phase's d33 with its plane clamped, in pm/V", "methods_and_checks": ["DFT, for one domain at 0 K, from structures that the learned potential PET-MAD proposed. Each functional has its own relaxations. Signs are for an axis along the polarisation, as counted from the fluorite structure. This quantity wasn't checked against measurements in HfO2 or ZrO2."], "members": [{"member": "in quasi-random arrangement 1", "note": "In every method the polar cell lies 39 to 44% of the way from the pure phase to the tetragonal phase, so its piezoelectric constants can be far from an undistorted one's.", "r²SCAN": -1.4, "PBEsol": -0.88, "LDA": -0.46, "HSE06": -1.41}, {"member": "in quasi-random arrangement 2", "note": "In every method the polar cell lies 26 to 27% of the way from the pure phase to the antipolar phase, so its piezoelectric constants can be far from an undistorted one's.", "r²SCAN": -2.26, "PBEsol": -2.09, "HSE06": -1.57}, {"member": "in quasi-random arrangement 3", "r²SCAN": -4.4, "PBEsol": -4.42, "LDA": -3.36, "HSE06": -4.07}, {"member": "clustered on neighbouring sites", "note": "In every method the polar cell lies 32 to 37% of the way from the pure phase to the tetragonal phase, so its piezoelectric constants can be far from an undistorted one's. In HSE06 the polar cell would deform if it were wholly free. The polar phase's softest strain has a modulus of 22 GPa in r²SCAN+rVV10, 2 GPa in r²SCAN and 45 GPa in PBEsol, so the constants d that involve it are uncertain.", "r²SCAN": 15.98, "PBEsol": 3.72}, {"member": "filling adjacent cation planes in turn, normal to the polar phase's a axis", "note": "In HSE06 the polar cell lies 28% of the way from the pure phase to the tetragonal phase, so its piezoelectric constants can be far from an undistorted one's. Of two searches for the stress-free polar phase, before any neutral vacancy was added, the less distorted cell was kept, which lay 23% of the way to another phase or variant. The other, at 27%, was 6 meV per formula unit lower in r²SCAN+rVV10. In HSE06 the polar cell would deform if it were wholly free.", "r²SCAN": -3.4, "PBEsol": -2.95}, {"member": "filling adjacent cation planes in turn, normal to the polar phase's b axis", "note": "Its own record lists a doubt. The polar phase's ions don't respond linearly to fields of ±1 MV/cm in r²SCAN+rVV10, so its linear values may hold only for much smaller ones. The polar phase's ions don't respond linearly to strains of ±0.5% in r²SCAN+rVV10, so its linear values may hold only for much smaller ones.", "PBEsol": -3.18, "LDA": 0.05}, {"member": "filling adjacent cation planes in turn, normal to the polar phase's c axis", "note": "No value in r²SCAN+rVV10. It distorted past our own limits for counting it as that phase, or changed its variant."}]}, {"quantity": "the tetragonal phase's mean static permittivity", "methods_and_checks": ["DFT, for one domain at 0 K, from structures that the learned potential PET-MAD proposed. Each functional has its own relaxations. Against measurements, the static permittivity of stress-free cells in r²SCAN+rVV10 had errors of −31 to +145% (8 values) in HfO2 and its alloys and −11 to +27% (6 values) in ZrO2 and its alloys."], "members": [{"member": "in quasi-random arrangement 1", "note": "In r²SCAN and HSE06 the tetragonal cell has distorted with the cell's own period, and only 62 to 67% of the Hf and Zr that could have eight bonds keep them. That can halve its permittivity.", "r²SCAN+rVV10": 40.7, "r²SCAN": 43.1, "PBEsol": 42.4, "LDA": 33.6, "HSE06": 36.7}, {"member": "in quasi-random arrangement 2", "note": "In every method the tetragonal cell has distorted with the cell's own period, and only 29 to 43% of the Hf and Zr that could have eight bonds keep them. That can halve its permittivity.", "r²SCAN+rVV10": 31.0, "r²SCAN": 33.4, "PBEsol": 32.8, "LDA": 30.0}, {"member": "in quasi-random arrangement 3", "note": "In every method the tetragonal cell has distorted with the cell's own period, and only 19 to 38% of the Hf and Zr that could have eight bonds keep them. That can halve its permittivity.", "r²SCAN+rVV10": 33.2, "r²SCAN": 33.6, "PBEsol": 74.1, "LDA": 33.4, "HSE06": 32.4}, {"member": "clustered on neighbouring sites", "note": "In r²SCAN+rVV10, r²SCAN, PBEsol and HSE06 the tetragonal cell has distorted with the cell's own period, and only 38 to 52% of the Hf and Zr that could have eight bonds keep them. That can halve its permittivity. The other methods are in a less distorted form. The tetragonal phase's atoms moved further after its cell was relaxed, which leaves a stress of 1.2 GPa in r²SCAN+rVV10 and 1.2 GPa in PBEsol.", "r²SCAN+rVV10": 32.4, "r²SCAN": 35.4, "PBEsol": 34.1, "LDA": 42.9, "HSE06": 33.4}, {"member": "filling adjacent cation planes in turn, normal to the polar phase's a axis", "note": "In every method the tetragonal cell has distorted with the cell's own period, and only 43 to 76% of the Hf and Zr that could have eight bonds keep them. That can halve its permittivity. In r²SCAN+rVV10 the tetragonal cell would deform if it were wholly free, so its permittivity is only that of a held cell. The other methods weren't tested for that.", "PBEsol": 66.2, "LDA": 138.7, "HSE06": 47.1}, {"member": "filling adjacent cation planes in turn, normal to the polar phase's b axis", "note": "In every method the tetragonal cell has distorted with the cell's own period, and only 29 to 33% of the Hf and Zr that could have eight bonds keep them. That can halve its permittivity.", "r²SCAN+rVV10": 28.4, "r²SCAN": 29.2, "PBEsol": 29.8, "LDA": 28.9, "HSE06": 28.2}, {"member": "filling adjacent cation planes in turn, normal to the polar phase's c axis", "note": "In every method the tetragonal cell has distorted with the cell's own period, and only 43 to 52% of the Hf and Zr that could have eight bonds keep them. That can halve its permittivity.", "r²SCAN+rVV10": 33.9, "r²SCAN": 39.6, "PBEsol": 34.6, "LDA": 30.9, "HSE06": 44.4}]}, {"quantity": "the monoclinic phase's mean static permittivity", "methods_and_checks": ["DFT, for one domain at 0 K, from structures that the learned potential PET-MAD proposed. Each functional has its own relaxations. Against measurements, the static permittivity of stress-free cells in r²SCAN+rVV10 had errors of −31 to +145% (8 values) in HfO2 and its alloys and −11 to +27% (6 values) in ZrO2 and its alloys."], "members": [{"member": "in quasi-random arrangement 1", "r²SCAN+rVV10": 21.0, "r²SCAN": 21.5, "PBEsol": 21.8, "LDA": 20.4, "HSE06": 20.8}, {"member": "in quasi-random arrangement 2", "note": "In r²SCAN and LDA the monoclinic cell lies 25% of the way from the pure phase to the tetragonal phase, so its permittivity can be far from an undistorted one's.", "r²SCAN+rVV10": 23.3, "r²SCAN": 23.4, "PBEsol": 23.6, "LDA": 22.3, "HSE06": 22.6}, {"member": "in quasi-random arrangement 3", "note": "Its own record lists a doubt. Of two searches for the stress-free monoclinic phase, before any neutral vacancy was added, the less distorted cell was kept, which lay 19% of the way to another phase or variant. The other, at 39%, was 2 meV per formula unit lower in r²SCAN+rVV10.", "r²SCAN+rVV10": 21.9, "r²SCAN": 23.1, "PBEsol": 23.2, "LDA": 21.4, "HSE06": 22.0}, {"member": "clustered on neighbouring sites", "note": "Its own record lists a doubt. Of two searches for the stress-free monoclinic phase, before any neutral vacancy was added, the less distorted cell was kept, which lay 17% of the way to another phase or variant. The other, at 31%, was 3 meV per formula unit lower in r²SCAN+rVV10.", "r²SCAN+rVV10": 25.6, "r²SCAN": 24.8, "PBEsol": 24.4, "LDA": 22.0, "HSE06": 23.0}, {"member": "filling adjacent cation planes in turn, normal to the polar phase's a axis", "r²SCAN+rVV10": 21.6, "r²SCAN": 22.1, "PBEsol": 22.1, "LDA": 20.8, "HSE06": 21.1}, {"member": "filling adjacent cation planes in turn, normal to the polar phase's b axis", "r²SCAN+rVV10": 21.7, "r²SCAN": 22.4, "PBEsol": 22.6, "LDA": 21.0, "HSE06": 21.7}, {"member": "filling adjacent cation planes in turn, normal to the polar phase's c axis", "r²SCAN+rVV10": 22.0, "r²SCAN": 22.8, "PBEsol": 23.4, "LDA": 21.8, "HSE06": 21.9}], "agreement": {"margin": 0.2, "all methods": {"on_each_member's_sign": {"agree": 7, "disagree": 0}, "on_each_pair's_order": {"agree": 14, "disagree": 2, "too_close_to_tell": 5}}, "r²SCAN against r²SCAN+rVV10": {"on_each_member's_sign": {"agree": 7, "disagree": 0}, "on_each_pair's_order": {"agree": 18, "disagree": 0, "too_close_to_tell": 3}, "mean_difference": 0.429, "mean_absolute_difference_as_percent_of_the_mean_size": 2.9, "mean_absolute_difference_in_changes_between_members_as_percent_of_their_mean_size": 43.4}, "PBEsol against r²SCAN+rVV10": {"on_each_member's_sign": {"agree": 7, "disagree": 0}, "on_each_pair's_order": {"agree": 17, "disagree": 0, "too_close_to_tell": 4}, "mean_difference": 0.571, "mean_absolute_difference_as_percent_of_the_mean_size": 4.1, "mean_absolute_difference_in_changes_between_members_as_percent_of_their_mean_size": 58.3}, "LDA against r²SCAN+rVV10": {"on_each_member's_sign": {"agree": 7, "disagree": 0}, "on_each_pair's_order": {"agree": 16, "disagree": 1, "too_close_to_tell": 4}, "mean_difference": -1.06, "mean_absolute_difference_as_percent_of_the_mean_size": 4.7, "mean_absolute_difference_in_changes_between_members_as_percent_of_their_mean_size": 65.1}, "HSE06 against r²SCAN+rVV10": {"on_each_member's_sign": {"agree": 7, "disagree": 0}, "on_each_pair's_order": {"agree": 17, "disagree": 0, "too_close_to_tell": 4}, "mean_difference": -0.571, "mean_absolute_difference_as_percent_of_the_mean_size": 2.7, "mean_absolute_difference_in_changes_between_members_as_percent_of_their_mean_size": 56.6}}}]}